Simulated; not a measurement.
{"formula": "Tl3TeCl", "space_group": "C2/m", "property": "spin–orbit splittings at the band edges", "method": {"name": "r²SCAN with spin–orbit coupling", "program": "dft", "known_error": "In our tests on 11 semiconductors with no atom heavier than tellurium, r²SCAN's split-off energies were typically 5% under the measured ones (in Carrier and Wei, arXiv:cond-mat/0403409), while its gaps are usually too narrow, and its spin splittings have had only one test against measurement (Sakano et al., arXiv:1205.3005)."}, "notes": ["The bands, and so the gap, were made self-consistent with spin–orbit coupling, with no atom moved.", "The crystal has an inversion, which with time reversal keeps every level twofold, so no band's spins are split.", "Coordinates of k are in the reciprocal axes of the conventional cell.", "The remaining notes are on the crystal's structure and ground state.", "Without spin–orbit coupling, the gap in r²SCAN+rVV10 of a halide of Tl or Pb is typically about 10% too narrow.", "With spin–orbit coupling a gap in r²SCAN+rVV10 is usually too narrow, so it needn't be nearer the real one than the gap without."], "values": {"r²SCAN_gap_without_the_coupling_eV": 1.24, "r²SCAN_gap_with_the_coupling_eV": 1.03, "valence_top_at": "near k = (1, 0, −0.17)", "conduction_bottom_at": "near k = (0.38, 0, 0.21)", "valence_spin_splitting_meV": 0, "valence_spin_splitting_coefficient_α_eV_Å": 0, "conduction_spin_splitting_meV": 0, "conduction_spin_splitting_coefficient_α_eV_Å": 0}, "structure": {"cell": {"a": 12.925, "b": 4.63, "c": 12.151, "beta": 115.48}, "sites": [["Tl", "4i", 0.0149, 0, 0.2337], ["Tl", "4i", 0.1536, 0, 0.606], ["Tl", "4i", 0.3824, 0, 0.0147], ["Te", "4i", 0.2313, 0, 0.1718], ["Cl", "4i", 0.3816, 0, 0.591]], "relaxed_in": "r²SCAN+rVV10", "starting_structure": "a calculated one from the Alexandria database"}, "ground_state": {"method": "r²SCAN+rVV10", "program": "dft", "energy_above_hull_meV_per_atom": 54, "magnetic_order": "none"}, "notes_on_the_results": {"notes": ["Without the coupling, neither edge is a threefold level that lies clear of the other bands, so no split-off energy is given."]}, "run_times": {"this_property": ["r²SCAN single point, 2 runs (10 atoms): 10 s (30 k-points) and 13 s (135 k-points) on 4 vCPUs (Intel Xeon).", "r²SCAN single point with band energies (10 atoms, 30 k-points, bands at 75 k-points): 12 s on 16 vCPUs (Intel Xeon).", "r²SCAN single point with band energies, 2 runs (10 atoms, 30 k-points): 15 s (bands at 49 k-points) and 19 s (bands at 33 k-points) on 4 vCPUs (Intel Xeon).", "r²SCAN+SOC single point with band energies (10 atoms, 30 k-points, with a search for the band edges over many further k-points): 17 s on 16 vCPUs (Intel Xeon).", "Together these used 12 vCPU-minutes."]}}